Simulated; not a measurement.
{"formula": "Y3In3PaSe8", "space_group": "R-3m", "property": "relaxed structure and formation energy", "method": {"name": "r²SCAN+rVV10", "program": "dft", "known_error": "On compounds of Pa to Cm in our tests, with or without rVV10, it missed over 50 measured formation enthalpies by 0.07 to 0.08 eV per atom and 147 volumes by 2.2% on average. Its competing phases and elements may have used any of our builds. Put on one zero, their energies agreed within 0.13 meV per atom in nine of ten, but about one magnetic run in fifty ended in another state."}, "notes": ["A learned potential took the relaxation's first steps, and DFT finished it. No distortion of lower symmetry was looked for, except any that an order of spins or orbitals brings, so the crystal may be unstable against one.", "The values with spin–orbit coupling rest on a further run, with no atom moved and the spins started along c. All the others leave it out. With Pa to Cm we haven't tested the coupling's effect on the formation energy against measurement, and it can differ much between functionals and between programs.", "The hull is built from a list of measured and predicted phases of these elements, in the same method. Most of those were relaxed by a learned potential and then loosely by DFT, which in a few left the potential's cell as it was.", "In our tests the cohesive energies of 22 transition metals missed by 0.4 eV per atom on average, and a compound carries its elements' errors in proportion.", "In our tests the cohesive energies of Th to Cm missed by up to 1 eV per atom.", "A label such as Se1 counts that element's sites, in the structure's order.", "Our list of phases has no other structure of this formula, so none was compared.", "Few compounds of Pa have been made, so a missing competing phase is likelier than usual.", "A partly filled 5f shell has several states in r²SCAN, and a calculation can end in one that is up to 0.1 eV per atom above the lowest, with another gap and another ranking of the magnetic orders.", "The moments on protactinium are the spins alone, without the orbital moment, which opposes the spin and is usually as large or larger. The real moments on protactinium, and their order, may be quite different, or they may vanish.", "Protactinium has no stable isotope, so this crystal is radioactive.", "Its gap is called direct or indirect in the zone of the magnetic cell, which is twice as large as the crystal's primitive cell and folds its bands. r²SCAN puts the filled 5f levels of protactinium too high and the empty ones too low, so the real gap may be much wider than r²SCAN's.", "With spin–orbit coupling a gap in r²SCAN+rVV10 is usually too narrow, so it needn't be nearer the real one than the gap without.", "r²SCAN+rVV10 can choose the wrong magnetic order, or give one to a crystal that really has none."], "caution": "Some of these results are doubtful; see the notes after them.", "structure": {"cell": {"a": 8.239, "c": 22.971}, "sites": [["Y", "9d", 0.5, 0, 0.5], ["In", "9e", 0.5, 0, 0], ["Pa", "3b", 0, 0, 0.5], ["Se", "6c", 0, 0, 0.2362], ["Se", "18h", 0.1664, 0.8336, 0.57]], "relaxed_in": "r²SCAN+rVV10", "before_relaxation": {"source": "a calculated one from the Alexandria database", "space_group": "R-3m", "cell": {"a": 8.299, "c": 23.343}, "sites": [["Y", "9d", 0.5, 0, 0.5], ["In", "9e", 0.5, 0, 0], ["Pa", "3b", 0, 0, 0.5], ["Se", "6c", 0, 0, 0.2357], ["Se", "18h", 0.1651, 0.8349, 0.5688]]}}, "values": {"formation_energy_eV_per_atom": -1.506, "energy_above_hull_meV_per_atom": 48, "cohesive_energy_eV_per_atom": 4.8, "band_gap_eV": 0.73, "gap_is_direct": false, "least_direct_gap_eV": 0.75, "density_g_per_cm3": 5.44, "volume_Å3_per_atom": 30.01, "magnetic_order": "antiferromagnetic", "kind_of_order_is_decided_in_this_method": false, "net_moment_μB_per_formula_unit": 0.0, "formation_energy_with_spin_orbit_eV_per_atom": -1.502, "band_gap_with_spin_orbit_eV": 0.58, "dimensions_of_bonding": 3, "is_polar": false, "nearest_neighbours_Å": {"Y–Se": 2.86, "Pa–Se": 2.87, "In–Se": 3.25}, "neighbours": {"Y": "6 Se (2 at 2.86 and 4 at 2.87 Å) [YSe₆ octahedron]", "In": "6 Se (4 at 3.25 and 2 at 3.26 Å) [InSe₆ octahedron, angles 78 to 102°]", "Pa": "6 Se at 2.87 Å [PaSe₆ octahedron]", "Se1": "3 Y at 2.86 Å and 3 In at 3.26 Å", "Se2": "1 Pa at 2.87 Å, 2 Y at 2.87 Å and 2 In at 3.25 Å"}, "lowest_mixture_of_other_formulas": [{"formula": "Y2Se3", "space_group": "Fddd", "share_of_atoms": 0.5, "formation_energy_eV_per_atom": -2.192, "structure_is_from": "the Materials Project"}, {"formula": "InSe", "space_group": "R3m", "share_of_atoms": 0.2, "formation_energy_eV_per_atom": -0.654, "structure_is_from": "the Materials Project"}, {"formula": "PaSe2", "space_group": "Pnma", "share_of_atoms": 0.2, "formation_energy_eV_per_atom": -1.637, "structure_is_by_analogy": true}, {"formula": "In", "share_of_atoms": 0.1}], "energy_above_that_mixture_meV_per_atom": 48}, "notes_on_the_results": {"notes": ["Through its 6 Se, Y shares edges with 4 Y, 4 In and 2 Pa, and corners with 6 In. Through its 6 Se, In shares edges with 4 Y, 4 In and 2 Pa, and corners with 6 Y. Through its 6 Se, Pa shares edges with 6 Y and 6 In.", "The formation energy is relative to hcp Y (ferromagnetic in r²SCAN+rVV10, unlike the real metal; the moments lower that metal by about 40 meV per Y atom), fcc In, tetragonal Pa and trigonal Se.", "The magnetic order is undecided, since the lowest states are too close to rank with confidence. The spins lie 8.2 Å or more apart and hardly couple, so they would be paramagnetic at all but the lowest temperatures.", "The gap depends on the order: in r²SCAN+rVV10 and on the same k-points, another state, with a net moment of 1.0 μB per formula unit, has a gap that is 0.08 eV narrower.", "Spin–orbit coupling changes the gap by at most a third, and on average narrows the direct gaps by under a third of the least one, so the bands are taken not to be inverted by it. Its band edges weren't searched for again with spin–orbit coupling, so its gap with that may be too wide."]}, "run_times": {"relaxation_and_ground_state": ["The learned potential PET-MAD, first guess at the structure, which DFT may not use (15 atoms): 8 s on 4 vCPUs (AMD EPYC).", "r²SCAN+rVV10 single point, 3 runs (15 atoms, spin-polarised): from 50 s (32 k-points, light settings) to 95 s (25 k-points) on 4 vCPUs (Intel Xeon), summing to 3.6 min.", "r²SCAN+rVV10 single point, 4 runs (spin-polarised): from 11 s to 58 s (both of those: 30 atoms, 16 k-points, light settings) on 16 vCPUs, summing to 2.3 min.", "r²SCAN+rVV10 relaxation, 4 runs (spin-polarised): from 55 s (15 atoms, 108 k-points, 2 steps) to 3.5 min (15 atoms, 50 k-points, 8 steps) on 16 vCPUs, summing to 10 min.", "r²SCAN+rVV10 single point (15 atoms, 3×3×3 k-mesh, light settings): 14 s on 4 vCPUs (Intel Xeon).", "r²SCAN+rVV10 single point with band energies, 3 runs (30 atoms, spin-polarised): from 61 s (15 k-points, bands at 10 k-points) to 4.9 min (64 k-points, bands at 37 k-points) on 16 vCPUs, summing to 9.4 min.", "r²SCAN+rVV10+SOC single point with band energies (30 atoms, 15 k-points, bands at 10 k-points): 2.6 min on 16 vCPUs (Intel Xeon).", "Together these used 6.8 vCPU-hours."]}}